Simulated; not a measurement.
{"formula": "YTaIr2Sb2", "space_group": "Pmn2_1", "property": "spin–orbit splittings at the band edges", "method": {"name": "r²SCAN with spin–orbit coupling", "program": "dft", "known_error": "In our tests on 11 semiconductors with no atom heavier than tellurium, r²SCAN's split-off energies were typically 5% under the measured ones (in Carrier and Wei, arXiv:cond-mat/0403409), while its gaps are usually too narrow, and its spin splittings have had only one test against measurement (Sakano et al., arXiv:1205.3005)."}, "notes": ["The bands, and so the gap, were made self-consistent with spin–orbit coupling, with no atom moved.", "Coordinates of k are in the reciprocal axes of the conventional cell.", "The remaining notes are on the crystal's structure and ground state.", "With spin–orbit coupling a gap in r²SCAN is usually too narrow, so it needn't be nearer the real one than the gap without."], "caution": "The crystal's structure or ground state is in some doubt; see the notes after the results.", "structure": {"cell": {"a": 4.49, "b": 9.041, "c": 6.354}, "sites": [["Y", "2a", 0, 0.1239, 0], ["Ta", "2a", 0, 0.6187, 0.0126], ["Ir", "2a", 0, 0.3914, 0.2748], ["Ir", "2a", 0, 0.8486, 0.2312], ["Sb", "2a", 0, 0.1287, 0.4956], ["Sb", "2a", 0, 0.627, 0.5206]], "relaxed_in": "r²SCAN", "starting_structure": "a calculated one from the Open Quantum Materials Database"}, "values": {"r²SCAN_gap_without_the_coupling_eV": 1.04, "r²SCAN_gap_with_the_coupling_eV": 0.87, "valence_top_at": "near k = (0, 0.04, 0)", "conduction_bottom_at": "near k = (0.42, 0, 0)", "valence_spin_splitting_meV": 9, "valence_spin_splitting_coefficient_α_eV_Å": 0.15, "conduction_spin_splitting_meV": 170, "conduction_spin_splitting_coefficient_α_eV_Å": 1.2}, "ground_state": {"method": "r²SCAN", "program": "dft", "energy_above_hull_meV_per_atom": 16, "magnetic_order": "none"}, "notes_on_the_results": {"notes": ["Without the coupling, neither edge is a threefold level that lies clear of the other bands, so no split-off energy is given.", "Spins at the valence edge: the band's two branches lie 8.7 meV apart. The edge lies 0.029 Å⁻¹ from Γ, where time reversal makes them meet, and 1.9 meV higher than the band there. Near Γ they part by 2αk, with a linear coefficient α of 0.15 eV Å along [0 1 0], 0.06 along [1 0 0], and next to nothing at right angles to both. The spins circle round the point at right angles to k, in Rashba's pattern. Their component along any one axis makes up at most 82% of their squared length, with each direction of k weighted by its splitting squared. Rashba's pattern makes up 88% of the spins' squared length, with the same weights.", "Spins at the conduction edge: the band's two branches lie 175 meV apart. The edge lies 0.117 Å⁻¹ from the zone-boundary point k = (0.5, 0, 0), where time reversal makes them meet, and 68 meV lower than the band there. Near that point they part by 2αk, with a linear coefficient α of 1.23 eV Å along [1 0 0] and next to nothing across it. The spins keep mostly to one axis, along [0 1 0]. Their component along it makes up 100% of their squared length, with each direction of k weighted by its splitting squared. Rashba's pattern makes up 50% of the spins' squared length, with the same weights.", "The remaining notes are on the crystal's structure and ground state.", "Without spin–orbit coupling, a narrow gap in r²SCAN of a compound of Sb, Te, Hg or Tl can be too wide as well as too narrow."]}, "run_times": {"this_property": ["r²SCAN+SOC single point with band energies (12 atoms, 36 k-points, with a search for the band edges over many further k-points): 55 s on 16 vCPUs (AMD EPYC)."]}}